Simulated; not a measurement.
{"material": "amorphous Y₀.₈Hf₀.₂O₀.₉₇N₀.₄₂ on GaN", "family": "amorphous insulators on GaN and silicon carbide", "design": {"channel": "GaN", "host": "Y", "guest": "Hf", "share": 0.2, "nitrogen": 0.3}, "what": "one cell of amorphous Y₀.₈Hf₀.₂O₀.₉₇N₀.₄₂", "formula": "Hf8Y33N17O40", "method": "Quenched from the melt with the learned potential PET-MAD, which also gave the vibrations, and relaxed with its cell in r²SCAN (our DFT code). The gap with vibrations is from one snapshot, so its difference from the gap at rest is noisy. A gap is at Γ. It passes over one filled level for every 20 anions, and up to as many empty ones that are spread over fewer than ten atoms. The optical permittivity is from r²SCAN in VASP.", "check_against_measurements": {"summary": "Barriers for holes were compared with 18 photoemission values from three groups, mostly of simple oxides on GaN. A change of insulator within one group's values was 0.63 eV off, against 1.03 eV for predicting no change, but among the metal oxides alone it was hardly better than predicting no change. Barriers for electrons failed the same check (1.6 eV off, no better than no change), and oxynitrides, the interface's own dipole and the other properties are unchecked.", "properties": {"barrier for holes": {"bar": "missed, with an error in a change of 0.63 eV, where 0.5 was allowed and predicting no change gives 1.03", "least_change_taken_as_resolved": "0.65 eV"}}, "failed": {"barrier for electrons": "an error in a change of 1.63 eV, against a bar of 0.50 and 1.60 for predicting no change"}}, "known_limit": "Against 12 measured cases on GaN and SiC, ten of this method's conduction edges were within about 0.8 eV, as often high as low. MgO's was about 3 eV too low, and that of an oxide of Al and Ti 1.5 eV too high. So a change in the barrier for electrons between insulators was no better than predicting none.", "caveats": ["By our own rule, a cell is partly crystallised if its cations' strongest Bragg peak is over half a perfect crystal's. Glassy ones have 0.15 to 0.4 of it, and some lie between.", "The hybrid's gaps of these glasses can miss those of real films by about 2 eV either way. Silica's is 9.9 eV against a measured 8.9 (Afanas'ev and Stesmans, 2000), and MgO's barriers on GaN are 2.3 eV for holes and 0.1 for electrons, against a measured 1.2 and 2.8 (Supardan and colleagues, 2019)."], "quench_ps": 13.8, "partly_crystallised": false, "density_g_cm3": 5.848, "optical_permittivity_zz": 4.645, "gap_ev": {"r2scan": 2.901, "hse06": 3.627, "dielectric_dependent_pbe0": 4.086, "dielectric_dependent_pbe0_with_vibrations": 4.027}, "cations": {"Hf": {"anions_around": 5.125, "median_bond_angstrom": 2.094}, "Y": {"anions_around": 5.788, "median_bond_angstrom": 2.301}}, "largest_force_left_ev_angstrom": 0.267, "structure_from_learned_potential": {"lattice_angstrom": [[11.51, 0.0, 0.0], [0.0, 11.51, 0.0], [0.0, 0.0, 11.51]], "sites_fractional": [["Hf", 0.2509, 0.4859, 0.112], ["O", 0.4837, 0.7355, 0.2512], ["N", 0.9744, 0.9818, 0.8217], ["Y", 0.471, 0.7111, 0.9016], ["Y", 0.6537, 0.1578, 0.1368], ["Y", 0.6408, 0.9619, 0.5904], ["Y", 0.9588, 0.594, 0.5348], ["Y", 0.7353, 0.4127, 0.424], ["O", 0.3715, 0.6116, 0.0496], ["N", 0.2225, 0.7898, 0.3291], ["N", 0.7793, 0.9745, 0.2292], ["Y", 0.2358, 0.6468, 0.7023], ["N", 0.1791, 0.284, 0.5711], ["Y", 0.4158, 0.7289, 0.4388], ["N", 0.6567, 0.8054, 0.83], ["Y", 0.2761, 0.4291, 0.4571], ["Y", 0.8507, 0.121, 0.3346], ["O", 0.139, 0.5752, 0.4743], ["Hf", 0.3564, 0.1315, 0.9221], ["Y", 0.8341, 0.617, 0.2248], ["N", 0.4596, 0.0275, 0.8201], ["O", 0.9106, 0.4761, 0.3307], ["Y", 0.5321, 0.1916, 0.7078], ["O", 0.6002, 0.3046, 0.5356], ["Y", 0.783, 0.4364, 0.7206], ["Hf", 0.8239, 0.3638, 0.0273], ["O", 0.9985, 0.9697, 0.3889], ["O", 0.9415, 0.1492, 0.6379], ["Y", 0.5952, 0.8876, 0.1966], ["Hf", 0.5626, 0.1675, 0.4184], ["Hf", 0.1183, 0.6492, 0.3097], ["O", 0.2378, 0.1059, 0.3082], ["Y", 0.6622, 0.6984, 0.659], ["O", 0.9593, 0.7658, 0.9469], ["Hf", 0.6101, 0.9665, 0.8854], ["Y", 0.5036, 0.4689, 0.6225], ["O", 0.5993, 0.376, 0.7744], ["Y", 0.5321, 0.5541, 0.1744], ["O", 0.8055, 0.8274, 0.5842], ["N", 0.2165, 0.0389, 0.8503], ["Y", 0.3168, 0.765, 0.1515], ["O", 0.401, 0.2694, 0.3908], ["O", 0.4882, 0.6301, 0.7302], ["O", 0.6781, 0.5381, 0.2888], ["O", 0.7191, 0.0579, 0.4563], ["Y", 0.5149, 0.3709, 0.9483], ["Y", 0.0365, 0.5871, 0.9661], ["O", 0.1518, 0.5288, 0.8282], ["O", 0.7495, 0.7592, 0.1179], ["N", 0.4747, 0.0781, 0.5508], ["Y", 0.8466, 0.8671, 0.3973], ["O", 0.2981, 0.7829, 0.5808], ["Y", 0.3317, 0.932, 0.7119], ["O", 0.4291, 0.5431, 0.4449], ["Y", 0.3749, 0.2006, 0.2074], ["Y", 0.0229, 0.3686, 0.2385], ["N", 0.5258, 0.0799, 0.2586], ["N", 0.8287, 0.6181, 0.7639], ["O", 0.738, 0.0503, 0.9862], ["O", 0.0558, 0.7327, 0.646], ["N", 0.9575, 0.7121, 0.3607], ["O", 0.4097, 0.4027, 0.1375], ["O", 0.3108, 0.4794, 0.6422], ["O", 0.6627, 0.343, 0.0716], ["O", 0.837, 0.3151, 0.8655], ["Y", 0.1352, 0.9728, 0.2407], ["O", 0.2401, 0.915, 0.092], ["Y", 0.2143, 0.3577, 0.7576], ["Hf", 0.0921, 0.0812, 0.7292], ["O", 0.4938, 0.1861, 0.0312], ["Y", 0.7539, 0.6622, 0.9449], ["N", 0.3778, 0.2787, 0.829], ["Y", 0.8596, 0.9217, 0.0612], ["O", 0.709, 0.2491, 0.3139], ["O", 0.5162, 0.8689, 0.0267], ["O", 0.0744, 0.2377, 0.8221], ["Y", 0.1325, 0.8927, 0.9399], ["O", 0.1167, 0.3938, 0.0526], ["O", 0.1959, 0.4583, 0.2774], ["Y", 0.8412, 0.1294, 0.8063], ["O", 0.5897, 0.5697, 0.9875], ["N", 0.6784, 0.0693, 0.7467], ["O", 0.027, 0.0116, 0.083], ["N", 0.1872, 0.0044, 0.5989], ["Y", 0.0799, 0.1873, 0.0025], ["N", 0.1477, 0.6373, 0.1282], ["N", 0.8734, 0.5266, 0.0545], ["Hf", 0.0051, 0.2754, 0.542], ["O", 0.2835, 0.78, 0.8391], ["N", 0.8988, 0.4112, 0.5677], ["Y", 0.2861, 0.1349, 0.4883], ["O", 0.6788, 0.5308, 0.5719], ["O", 0.9196, 0.2511, 0.1206], ["Y", 0.9101, 0.8062, 0.75], ["O", 0.2512, 0.1824, 0.0629], ["O", 0.9962, 0.2401, 0.3727], ["Y", 0.1301, 0.8493, 0.5061], ["O", 0.5668, 0.7991, 0.5221]]}, "structure_after_r2scan": {"lattice_angstrom": [[11.759, -0.015, 0.582], [-0.015, 11.37, 0.08], [0.582, 0.08, 11.158]], "sites_fractional": [["Hf", 0.2479, 0.5356, 0.0875], ["O", 0.4932, 0.7269, 0.2696], ["N", 0.9597, 0.9891, 0.8522], ["Y", 0.4582, 0.7177, 0.8751], ["Y", 0.6175, 0.1536, 0.1256], ["Y", 0.6608, 0.9713, 0.5944], ["Y", 0.9868, 0.5758, 0.588], ["Y", 0.7473, 0.407, 0.4207], ["O", 0.3235, 0.6918, 0.052], ["N", 0.1974, 0.8005, 0.2918], ["N", 0.8143, 0.9403, 0.2476], ["Y", 0.2328, 0.6489, 0.6823], ["N", 0.1727, 0.2946, 0.5639], ["Y", 0.4737, 0.7192, 0.4686], ["N", 0.6437, 0.7962, 0.8241], ["Y", 0.2813, 0.4393, 0.4567], ["Y", 0.8438, 0.1228, 0.3042], ["O", 0.1663, 0.5979, 0.4847], ["Hf", 0.3475, 0.0984, 0.9362], ["Y", 0.8586, 0.609, 0.2071], ["N", 0.452, 0.9947, 0.8394], ["O", 0.8706, 0.4182, 0.2489], ["Y", 0.5281, 0.1916, 0.7144], ["O", 0.5942, 0.3064, 0.5265], ["Y", 0.777, 0.4245, 0.7354], ["Hf", 0.7966, 0.3625, 0.0821], ["O", 0.0142, 0.9548, 0.4097], ["O", 0.9427, 0.1492, 0.6587], ["Y", 0.6339, 0.8716, 0.233], ["Hf", 0.5621, 0.1612, 0.4134], ["Hf", 0.1143, 0.6415, 0.3121], ["O", 0.2518, 0.1004, 0.322], ["Y", 0.6932, 0.6987, 0.6456], ["O", 0.9944, 0.758, 0.9393], ["Hf", 0.6067, 0.9521, 0.8992], ["Y", 0.513, 0.4653, 0.6179], ["O", 0.591, 0.3775, 0.7727], ["Y", 0.5285, 0.5313, 0.2292], ["O", 0.816, 0.8522, 0.6071], ["N", 0.2049, 0.0356, 0.8618], ["Y", 0.3695, 0.8331, 0.1701], ["O", 0.4062, 0.2756, 0.3814], ["O", 0.4975, 0.6599, 0.6745], ["O", 0.6892, 0.5464, 0.2948], ["O", 0.7193, 0.0922, 0.4614], ["Y", 0.4932, 0.3769, 0.9558], ["Y", 0.0204, 0.5692, 0.9331], ["O", 0.0901, 0.5245, 0.7423], ["O", 0.7598, 0.7508, 0.1018], ["N", 0.4721, 0.0716, 0.5616], ["Y", 0.8683, 0.8454, 0.411], ["O", 0.3188, 0.7925, 0.558], ["Y", 0.3367, 0.939, 0.6964], ["O", 0.4547, 0.5306, 0.4243], ["Y", 0.3346, 0.2397, 0.2088], ["Y", 0.0439, 0.3576, 0.228], ["N", 0.5423, 0.0468, 0.2724], ["N", 0.8336, 0.6169, 0.756], ["O", 0.7277, 0.0309, 0.0043], ["O", 0.0636, 0.7544, 0.6493], ["N", 0.9519, 0.6667, 0.3845], ["O", 0.3852, 0.4335, 0.1281], ["O", 0.3237, 0.4812, 0.6452], ["O", 0.6223, 0.3657, 0.0939], ["O", 0.7964, 0.3071, 0.9053], ["Y", 0.1334, 0.9865, 0.2491], ["O", 0.2781, 0.9748, 0.082], ["Y", 0.2141, 0.3596, 0.7684], ["Hf", 0.0847, 0.079, 0.7427], ["O", 0.4541, 0.1903, 0.0536], ["Y", 0.7208, 0.6472, 0.947], ["N", 0.3708, 0.2563, 0.8344], ["Y", 0.8742, 0.9071, 0.0526], ["O", 0.6994, 0.2447, 0.2789], ["O", 0.5325, 0.8726, 0.0567], ["O", 0.0715, 0.2399, 0.8336], ["Y", 0.1604, 0.8682, 0.9592], ["O", 0.2182, 0.4908, 0.9271], ["O", 0.1986, 0.4613, 0.2828], ["Y", 0.8257, 0.1317, 0.8313], ["O", 0.546, 0.5741, 0.9602], ["N", 0.6716, 0.0755, 0.7611], ["O", 0.0409, 0.9761, 0.091], ["N", 0.1886, 0.0074, 0.6059], ["Y", 0.0649, 0.1531, 0.0059], ["N", 0.0753, 0.5769, 0.1386], ["N", 0.8481, 0.5206, 0.0241], ["Hf", 0.0053, 0.2633, 0.5378], ["O", 0.2828, 0.7757, 0.8175], ["N", 0.8975, 0.3998, 0.5622], ["Y", 0.291, 0.1436, 0.4965], ["O", 0.689, 0.5231, 0.574], ["O", 0.9173, 0.2294, 0.1145], ["Y", 0.9194, 0.8154, 0.7609], ["O", 0.1719, 0.2449, 0.1205], ["O", 0.9919, 0.2228, 0.3662], ["Y", 0.149, 0.8534, 0.498], ["O", 0.6398, 0.8083, 0.4687]]}, "run_times": ["r²SCAN and HSE06 on the channel's crystal in our DFT code (4 atoms): 11 s on 16 vCPUs (Intel Xeon).", "melt, quench and vibrations of the glass with PET-MAD, 6 runs (98 atoms): 739 to 2,068 s each on 4 vCPUs (AMD EPYC, Intel Xeon).", "r²SCAN relaxation of the glass in our DFT code, 6 runs (98 atoms): 296 to 1,064 s each on 16 vCPUs (AMD EPYC, Intel Xeon).", "levels of the glass in our DFT code, once with HSE06 and twice with dielectric-dependent PBE0, 6 runs (98 atoms): 230 to 785 s each on 16 vCPUs (AMD EPYC, Intel Xeon).", "melt and quench of the insulator on the channel with PET-MAD, 10 runs (283 atoms): 484 to 1,239 s each on 16 vCPUs (AMD EPYC, Intel Xeon).", "r²SCAN relaxation of the stack in our DFT code, 10 runs (373 atoms): 462 to 1,413 s each on 16 vCPUs (Intel Xeon)."]}